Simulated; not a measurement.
{"fragment": "O3", "formula": "O3", "covered_by": "Me-amd*, 4 in the cell, or 2.5 a nm²", "abbreviations": {"Me-amd": "N,N'-dimethylacetamidinate, C4H9N2"}, "face": "Rh(111)", "about": "Part of a network of reactions for the thermal atomic layer deposition of Rh on itself. The slab was cut from the crystal at rev-vdW-DF2's lattice (a = 3.811 Å), and is 6.6 Å thick, with its lowest 50% of atoms held. In rev-vdW-DF2's tests of this slab with Cl, CO and an adatom, a finer k-mesh than the energies' moved an energy of adsorption by up to 0.01 eV (0.6%), a wider cell (where the site was the same) by 0.04 eV (2.1%), and more held layers by 0.06 eV (3.0%), where the percentages are of those energies' mean size. The clean slab has no moment in rev-vdW-DF2, but r²SCAN+rVV10 has a magnetic state that is 3 meV an atom lower, which isn't used.", "method": "Plane-wave PAW DFT in our DFT code. rev-vdW-DF2 made the structures and vibrations, from starts that learned potentials proposed, and r²SCAN+rVV10, optB88-vdW and RPBE are single points on those structures. optB88-vdW is close kin to rev-vdW-DF2, so their agreement shows little. RPBE has no dispersion, so it binds large fragments too weakly, to the slab and to each other. A star marks what is adsorbed. Energies are electronic, with no zero-point energy unless they say so. PET-MAD ran with D3 dispersion. The slab is Rh100, with its lowest 50 atoms held, in a cell of 1.57 nm² by 25 Å, with a dipole correction. Its k-mesh is 2×2 shifted for structures and 3×3 for energies, which are extrapolated from a Gaussian smearing of 0.2 eV. Each energy had a search for lower electronic states. rev-vdW-DF2's also tested for a magnet, and the other methods have spin only where it found one. In a bond or a structure the slab's atoms are marked (s) and the layer's (l), and z is from the slab's highest atom under the layer alone. Atoms count as bonded within 1.22 times the sum of their covalent radii plus 0.1 Å, and hollows of different stacking aren't told apart. Wavenumbers are with the slab held still, so by the reduced mass the stretch of a bond to one of its atoms is too low, by up to about half where that atom is much the lighter. The layer is held still too, so the stretch of a heavy atom's bond to one of its light atoms can be several times too low. The layer's copies are spectators, and whatever the equation names is added to them. Every structure has that same count, which stay whole on the slab but are arranged anew, and its energy is taken against the layer alone, as its own search arranged it, which needn't be the lowest way. What is added can squeeze the spectators into the rest of a small cell, which can cost more than on a wide face at this coverage. Only a metal atom that is added, bare or in a complex, may bond to spectators, and not if one of its ligands is their like. Any other bond to one counts as another species, and so as another step. Whether such a layer would form, or last at a process's temperature, isn't tested here.", "the_layer_alone_in_rev-vdW-DF2": {"copies_by_their_bonds": {"N to 1 Rh (×2)": 4}}, "known_errors": ["Against 9 binding energies of H, O and small molecules on Ru, Rh and Ir, derived from measurements, the mean absolute error was 0.33 eV (29% of the mean size) in rev-vdW-DF2, 0.49 (43%) in r²SCAN+rVV10, 0.33 (29%) in optB88-vdW and 0.29 (25%) in RPBE. In rev-vdW-DF2, all of them were too strong. RPBE's error is mostly that of NH₃ and two alkanes, which it binds too weakly or not at all. In rev-vdW-DF2, 7 differences between them of over 0.2 eV (0.61 on average) were 25% off, and 100% had the right sign. So rev-vdW-DF2 missed our pass mark (0.2 eV and 25%, with differences under 50% off and 85% right in sign). Trends between faces are barely tested. No measured case had a halogen, a precursor or a large ligand, or was on Mo or a compound.", "That check is of clean faces. Among spectators only two values were checked, water's binding among O on Ru and CO's barrier to burning among O on Rh (with 0.44 of a layer, against the measured 0.5), and the mean absolute error was 0.18 eV (20% of the mean size) in rev-vdW-DF2, 0.33 (37%) in r²SCAN+rVV10, 0.18 (21%) in optB88-vdW and 0.27 (30%) in RPBE. These are too few for a pass.", "A lower arrangement may exist. A fragment that is no step's reactant has seldom had such a start.", "Of 161 random states and tops on covered faces, a search twice as long from another seed found one lower by over 0.1 eV for 29 (18%), by 1.12 eV at most, and only a higher one for 25. It found one for 1 of the 2 that had none.", "In 14 random cases with no spin in the narrower cells, VASP's r²SCAN+rVV10 gave the saddles' heights over their two ends within 0.008 eV of this program's on average (1.0% of their mean size), and 0.04 eV at worst."], "search": "The learned potential PET-MAD relaxed 56 starts, and then 32 changes to the lowest. The starts brought the free molecule down onto the layer or into a hole in it, or took its poses from the clean face, so a lower form may lie behind a barrier. Some were set aside, as it broke up (27 starts). Another learned potential relaxed the lowest again. DFT relaxed 5 of the proposed structures.", "reaction": "O3(g) → O3*", "its_energy_eV": {"covered": {"rev-vdW-DF2": -1.27, "r²SCAN+rVV10": -1.3, "optB88-vdW": -1.39, "RPBE": -0.84, "range": "0.55 eV, 46% of their mean size (0.12 eV without RPBE)", "signs": "agree"}}, "entrance": "PET-MAD pressed the molecule through the layer onto the slab and lifted it off in several ways, and DFT relaxed only the highest point of the lowest one or two, with the height of its centre held and springs that keep its bonds from stretching far, which can raise it. A point whose layer then moved by over 0.8 Å is passed over, so the easiest way in may be lower. It lay 6.9 Å from the slab, and at -0.93 eV against the free molecule in rev-vdW-DF2. So no clear barrier over the gas was seen, but the potential may hide one further in. The layer moved by up to 0.3 Å in that relaxation, so a point further in may lie higher.", "in_rev-vdW-DF2": {"bonded": "it lies clear of the slab", "bonds_to_the_slab_Å": "none, and the nearest contact is 4.76 Å", "own_bonds_Å": {"O1–O2": 1.33, "O2–O3": 1.34}, "bader_charge_e": -0.66, "bader_charges_e": {"O1": -0.35, "O2": 0.07, "O3": -0.38}, "work_function_eV": {"the_layer_alone": 3.09, "with_it": 4.29}, "moment_of_the_cell_μB": 0.71, "wavenumbers_cm-1": "52 61 66 72 112 154 614 850 990", "to_the_nearest_spectators_Å": ["O1–H(l) 2.19", "O1–H(l) 2.22", "O3–H(l) 2.39"], "structure_Å": "O1 0.00 0.00 5.56; O2 -0.33 -1.29 5.59; O3 -0.98 -1.73 4.50; H(l) -1.83 0.84 4.70; H(l) 1.84 0.67 4.51; H(l) -1.53 -3.72 3.30"}, "notes": ["On the clean face it relaxed to O2* + O*.", "Some of the clean face's values are from a cell of another width."], "doubts": ["Some of these results are doubtful; see the notes after them."], "notes_on_the_results": {"doubts": ["O3* has a moment, but r²SCAN+rVV10 would make the whole slab a magnet. So that method ran without spin, and its energy includes rev-vdW-DF2's change with spin, of -0.11 eV.", "O3* has no bond to the surface, but a Bader charge of -0.66 e in rev-vdW-DF2. The energy of such a transfer of charge depends on the cell's area, and these functionals tend to overstate it.", "In rev-vdW-DF2 4 of 5 starts of O3* didn't stay as they were. The lowest of those became O2* + O*, 4.03 eV below the given state, which may be short-lived.", "On PET-MAD 27 of 56 starts of O3* broke up, so it may split where it reaches the slab, as most of those starts put it in a ready hole in the layer. Its state is only the lowest that stayed whole."]}, "run_times": ["a search for a fragment's layers with the learned potential PET-MAD (220 atoms): 6,507 s on 16 vCPUs (AMD EPYC).", "anneals by molecular dynamics, and relaxations with a learned potential, and not DFT (160 atoms): 91 s on one shared H100.", "relaxations with a learned potential, and not DFT, 2 runs (160 to 163 atoms): 2 to 4 s each on one shared H100.", "rev-vdW-DF2 relaxation of a slab in our DFT code, 10 runs (160 to 163 atoms): 304 to 1,796 s each on 16 vCPUs (AMD EPYC, Intel Xeon).", "rev-vdW-DF2 single point on a slab in our DFT code, with a search for lower electronic states, 7 runs (160 to 163 atoms): 78 to 6,780 s each on 16 vCPUs (AMD EPYC, Intel Xeon).", "a search for a fragment's poses with the learned potential PET-MAD (103 atoms): 1,157 s on 16 vCPUs (AMD EPYC).", "a search for a fragment's poses among spectators with the learned potential PET-MAD (163 atoms): 2,211 s on 16 vCPUs (Intel Xeon).", "r²SCAN+rVV10 single point on a slab in our DFT code, with a search for lower electronic states, 4 runs (160 to 163 atoms): 426 to 744 s each on 16 vCPUs (AMD EPYC, Intel Xeon).", "optB88-vdW single point on a slab in our DFT code, with a search for lower electronic states, 2 runs (160 atoms): 123 to 143 s each on 16 vCPUs (AMD EPYC).", "RPBE single point on a slab in our DFT code, with a search for lower electronic states, 2 runs (160 atoms): 109 to 175 s each on 16 vCPUs (AMD EPYC).", "rev-vdW-DF2 force constants of an adsorbate by finite differences in our DFT code (163 atoms): 1,882 s on 16 vCPUs (Intel Xeon).", "rev-vdW-DF2 single point on a slab in our DFT code, with a search for lower electronic states, 2 runs (163 atoms): 650 to 1,156 s each on 32 vCPUs (AMD EPYC).", "optB88-vdW single point on a slab in our DFT code, with a search for lower electronic states, 2 runs (163 atoms): 375 to 646 s each on 32 vCPUs (AMD EPYC).", "RPBE single point on a slab in our DFT code, with a search for lower electronic states, 2 runs (163 atoms): 419 to 441 s each on 32 vCPUs (AMD EPYC).", "rev-vdW-DF2 relaxation with a molecule's height held in our DFT code, with the learned potential PET-MAD choosing the steps, 2 runs (163 atoms): 231 to 539 s each on 16 vCPUs (AMD EPYC).", "a run of our DFT code that needed more memory (163 atoms): 538 s on 16 vCPUs (AMD EPYC)."]}